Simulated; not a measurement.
{"formula": "Sc3Zn3O", "space_group": "Fd-3m", "property": "electric field gradients and quadrupole couplings", "method": {"name": "r²SCAN", "program": "dft", "known_error": "In our tests on 74 crystals, 83 quadrupole couplings of various elements lay typically 10% from the measured ones, and within 25% four times in five, though small ones can be far off."}, "notes": ["The gradients are for atoms at rest. Vzz is the tensor's principal value of largest size. A coupling is the size of eQVzz/h, for the isotope's tabulated quadrupole moment Q (Stone, IAEA, INDC(NDS)-0833, 2021). A site's number counts its element's sites in the structure's order."], "caution": "Some of these results are doubtful; see the notes after them.", "structure": {"origin_choice": 2, "cell": {"a": 11.955}, "sites": [["Sc", "48f", 0.4367, 0.125, 0.125], ["Zn", "16c", 0, 0, 0], ["Zn", "32e", 0.2061, 0.2061, 0.2061], ["O", "16d", 0.5, 0.5, 0.5]], "relaxed_in": "r²SCAN", "starting_structure": "a calculated one from the Alexandria database"}, "values": {"sites": {"Sc": {"Vzz_1e21_V_per_m2": -1.28, "asymmetry": 0.19, "Vzz_axis": "along ⟨110⟩", "isotope": "45Sc", "quadrupole_coupling_size_MHz": 6.83, "highest_NQR_line_MHz": 1.46}, "Zn1": {"Vzz_1e21_V_per_m2": 0.1, "asymmetry": 0.0, "isotope": "67Zn", "quadrupole_coupling_size_MHz": 0.288, "highest_NQR_line_MHz": 0.086}, "Zn2": {"Vzz_1e21_V_per_m2": -0.54, "asymmetry": 0.0, "isotope": "67Zn", "quadrupole_coupling_size_MHz": 1.59, "highest_NQR_line_MHz": 0.476}, "O": {"Vzz_1e21_V_per_m2": -1.28, "asymmetry": 0.0, "isotope": "17O", "quadrupole_coupling_size_MHz": 0.793, "highest_NQR_line_MHz": 0.238}}}, "ground_state": {"method": "r²SCAN", "program": "dft", "energy_above_hull_meV_per_atom": 0, "magnetic_order": "none"}, "notes_on_the_results": {"notes": ["At Zn1, Zn2 and O, a coarser mesh of k-points may change the gradient by up to a quarter, or by 0.04 × 10²¹ V/m² where it is small."]}, "run_times": {"this_property": ["r²SCAN single point with electric field gradients (28 atoms, 6×6×6 k-mesh): 14 s on 16 vCPUs (AMD EPYC).", "r²SCAN single point with electric field gradients (28 atoms, 5×5×5 k-mesh): 25 s on 4 vCPUs (AMD EPYC).", "Together these used 5.4 vCPU-minutes."]}}